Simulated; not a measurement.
{"formula": "Ba2PdAg3", "space_group": "Fmmm", "property": "orbital make-up of the electronic states", "method": {"name": "r²SCAN, with Löwdin's projections of the states", "program": "our DFT code", "known_error": "In our tests on 61 crystals, our DFT code and VASP agreed within 0.05 eV on a centre and 1 point on a share nine times in ten, but another choice of orbitals often changes a share by 10 to 60% of itself, and typically moves a centre by 0.1 eV, or by 0.3 for an early metal's d and 0.7 for a metal's p."}, "notes": ["Our DFT code projects the states on free atoms' orbitals, made orthogonal by Löwdin's method, and our own script averages over energy, so counts and shares are approximate.", "A shell's centre is the mean energy of the middle 80% of its filled states, over all its element's atoms, and its marks are the means around their 10% and 90% points. Its count includes its share of the bonds, so a formally empty shell has one too.", "Energies are from the Fermi level, and states are counted down to −12 eV, or −17 for Ba 5p. A shell may have gaps between its marks, so its centre is a mean and needn't be a level. Weight in a distant band can pull a mark far out, and the centre too.", "Densities of states are of both spins, and are converged to about 5%, except beside narrow peaks and in dips. Those at the Fermi level are averaged over about 0.1 eV, so beside a steep edge they take in its tail.", "The empty d shell of Ba is projected on for the shares, and not for the counts.", "The d shell of Ba is wide enough to take in part of the neighbours' states, so its weight at the Fermi level can be too high.", "These states are calculated without spin–orbit coupling, which would split Ba 5p."], "caution": "Some of these results are doubtful; see the notes after them.", "values": {"filled_shells": {"Ba 5p": {"electrons_per_atom": 6.0, "centre_eV": -13.9, "lower_mark_eV": -14.0, "upper_mark_eV": -13.8}, "Pd 4d": {"electrons_per_atom": 9.7, "centre_eV": -2.1, "lower_mark_eV": -3.4, "upper_mark_eV": -1.7}, "Ag 4d": {"electrons_per_atom": 9.9, "centre_eV": -4.78, "lower_mark_eV": -5.4, "upper_mark_eV": -4.0}}, "states_at_the_fermi_level_per_eV_per_atom": 0.38, "mean_states_per_eV_per_atom_in_ranges_from_the_fermi_level": {"−1.5 to 0 eV": 0.34, "−0.3 to 0 eV": 0.36, "0 to 0.3 eV": 0.29, "0 to 1.5 eV": 0.53}, "shares_at_the_fermi_level_percent": {"Ba 5d": 45, "Pd 4d": 7, "Ag 4d": 4, "the rest": 44}, "states_at_the_fermi_level_per_eV_per_atom_of_its_element": {"Ba 5d": 0.51, "Pd 4d": 0.16, "Ag 4d": 0.032}}, "structure": {"cell": {"a": 8.77, "b": 9.558, "c": 16.444}, "sites": [["Ba", "8f", 0.25, 0.25, 0.25], ["Ba", "8g", 0.2454, 0, 0], ["Pd", "8i", 0, 0, 0.1649], ["Ag", "8i", 0, 0, 0.331], ["Ag", "16m", 0, 0.2491, 0.0842]], "relaxed_in": "r²SCAN", "starting_structure": "a calculated one from the Alexandria database"}, "ground_state": {"method": "r²SCAN", "program": "our DFT code", "energy_above_hull_meV_per_atom": 24, "magnetic_order": "none"}, "notes_on_the_results": {"notes": ["Within 1.5 eV of the Fermi level the density of states, per eV and atom and averaged over about 0.1 eV, is highest (0.92) at the upper end of that range. Within 1.5 eV of the Fermi level it is lowest (0.23) at +0.25 eV.", "The rest of the states lies in shells that aren't named, such as most elements' outer s, or in no orbital, as between the atoms. At the Fermi level it is so large that the named shells are a poor description. Most metals' empty p shells aren't projected on, so their neighbours' counts and shares take in part of that weight."]}, "run_times": {"this_property": ["Our DFT code, r²SCAN single point with density of states, 2 runs (12 atoms, 6×6×6 k-mesh, 11×11×11 k-mesh for the density of states): 59 to 61 s each on 16 vCPUs (AMD EPYC).", "Of these, the runs added for the analysis of the shells (methods run: r²SCAN) used 16 vCPU-minutes.", "Of these, the runs added for the analysis of the Fermi level (methods run: r²SCAN) used 16 vCPU-minutes.", "A calculation may also rest on runs that weren't added for it."]}}